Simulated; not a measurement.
{"formula": "Ti3Pt3Zn2", "space_group": "Immm", "property": "a calculation that gave no result", "of": {"calculation": "magnetocrystalline anisotropy", "settings": {"functional": "r2SCAN", "self-consistent": false}}, "method": {"name": "magnetocrystalline anisotropy, for the crystal as relaxed in r²SCAN", "program": "dft"}, "notes": ["The remaining notes are on the crystal's structure and ground state.", "r²SCAN can give a metal moments that are too large, or that the real one lacks, and can choose the wrong order."], "structure": {"cell": {"a": 3.965, "b": 3.988, "c": 15.086}, "sites": [["Ti", "2a", 0, 0, 0], ["Ti", "4j", 0.5, 0, 0.3762], ["Pt", "2c", 0.5, 0.5, 0], ["Pt", "4j", 0.5, 0, 0.132], ["Zn", "4i", 0, 0, 0.2496]], "relaxed_in": "r²SCAN", "starting_structure": "a calculated one from the Alexandria database"}, "ground_state": {"method": "r²SCAN", "program": "dft", "energy_above_hull_meV_per_atom": 57, "magnetic_order": "antiferromagnetic"}, "notes_on_the_results": {"notes": ["The anisotropy is not settled, since the spins' response to spin–orbit coupling could not be solved."]}, "run_times": {"this_calculation": ["r²SCAN single point with force-theorem magnetic anisotropy, stopped by an error (16 atoms, 200 k-points, spin-polarised): 90 s on 16 vCPUs (Intel Xeon)."]}}